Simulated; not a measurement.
{"formula": "RbKSb2S4", "space_group": "C2", "property": "refractive index and optical absorption", "method": {"name": "r²SCAN+rVV10 by independent particles, moved to HSE06's gap, without excitons, local fields, phonons or spin–orbit coupling", "program": "dft", "known_error": "In our tests on 54 crystals with direct gaps over 1.2 eV, it missed the refractive index measured below the gap by 3% on average, while Abbe numbers were about a quarter too high, and absorption near the edge was often only half the measured."}, "notes": ["If p, d or f levels of Sb form a band edge, spin–orbit coupling mixes them, which can brighten a weak or forbidden transition, though not one that parity forbids, and can shrink the spread between polarisations.", "The onsets share the error of HSE06's gap. In our tests on 150 semiconductors to which it gave 1 to 4 eV, HSE06 missed the measured gap by 0.3 eV on average, and was up to about 1 eV too narrow in ionic ones.", "Coordinates of k are in the reciprocal axes of the conventional cell.", "The remaining notes are on the crystal's structure and ground state.", "The gap in r²SCAN+rVV10 is typically 20 to 30% too narrow, by our tests."], "caution": "Some of these results are doubtful; see the notes after them.", "values": {"refractive_index_at_long_wavelengths": 2.36, "electronic_permittivity": 5.55, "refractive_index_at_589_nm": 2.57, "refractive_index_at_589_nm_by_polarisation": {"along b": 2.22, "at 17° from a": 2.46, "at 14° from c": 2.97}, "birefringence_at_long_wavelengths": 0.545, "birefringence_at_589_nm": 0.742, "abbe_number": null, "onset_of_direct_absorption_at_1_per_μm_eV": 2.54, "onset_above_band_gap_eV": 0.2, "onset_of_direct_absorption_at_10_per_μm_eV": 3.09, "direct_absorption_at_589_nm_per_μm": 0, "efficiency_of_an_ideal_solar_cell_0.5_μm_thick_by_direct_absorption_percent": 11.1}, "structure": {"cell": {"a": 8.987, "b": 9.176, "c": 6.865, "beta": 121.41}, "sites": [["Rb", "2a", 0, 0, 0], ["K", "2b", 0, 0.7151, 0.5], ["Sb", "2a", 0, 0.4516, 0], ["Sb", "2b", 0, 0.2652, 0.5], ["S", "4c", 0.1989, 0.4299, 0.4675], ["S", "4c", 0.2003, 0.2869, 0.9709]], "relaxed_in": "r²SCAN+rVV10", "starting_structure": "a calculated one from the Open Quantum Materials Database"}, "ground_state": {"method": "r²SCAN+rVV10", "program": "dft", "energy_above_hull_meV_per_atom": 12, "magnetic_order": "none"}, "notes_on_the_results": {"notes": ["Every transition is moved up by 0.53 eV, which makes the least direct gap 2.40 eV, as in HSE06. The band gap in HSE06 is 2.33 eV, and without phonons nothing is absorbed between the two.", "The transition across r²SCAN+rVV10's least direct gap, at the zone-boundary point k = (0, 1, 0), is forbidden or nearly so: its Kane energy 2|p|²/m is under 0.01 eV. The first transition at that point whose mean Kane energy is 1 eV or more lies 0.62 eV higher.", "Some polarisation reaches 1 per μm at 2.44 eV, and at 2.97 eV all of them do, a spread of 0.53 eV. The first polarisation lies at 25° from c and the last at 58° from c, 83° apart.", "Up to 9 eV, the mean ε₂, smoothed by 0.1 eV, has peaks of 8.4 at 3.9 eV, 7.9 at 5.2 eV, 6.1 at 6.2 eV and 5.0 at 8.5 eV.", "The mean index rises by 0.2435 from 656 to 486 nm, for an Abbe number of 6.5, which doesn't count, since the crystal absorbs at or near those wavelengths.", "Sunlight (AM1.5G) offers 8.4 mA/cm² above the band gap of 2.33 eV, of which a film 500 nm thick on a mirror, with no reflection at its front, absorbs 5.9 by direct transitions. With only the radiative loss of a perfect absorber with that gap, a film's efficiency would be 11.1%.", "Spin–orbit coupling, which is left out, narrows the least direct gap by 0.14 eV, and may move the onsets by as much."]}, "run_times": {"this_property": ["HSE06 single point with band energies (8 atoms, 36 k-points, bands at 4 k-points): 11 s on 16 vCPUs (AMD EPYC).", "r²SCAN+rVV10 single point with independent-particle optics (8 atoms, 80 k-points, 79 bands, k·p interpolation between the k-points): 38 s on 4 vCPUs (AMD EPYC).", "r²SCAN+rVV10 single point with independent-particle optics (8 atoms, 80 k-points, 1 k-point for the optics, 16 empty bands): 27 s on 4 vCPUs (AMD EPYC).", "Together these used 7.3 vCPU-minutes."]}}